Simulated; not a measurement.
{"formula": "Ta5Te8", "space_group": "C2/m", "property": "electric field gradients and quadrupole couplings", "method": {"name": "r²SCAN+rVV10", "program": "dft", "known_error": "In our tests on 74 crystals, none a known magnet or with a U, 83 quadrupole couplings lay typically 10% from the measured ones, but small ones can be far off, and in four salts with nearly degenerate d orbitals Fe's Mössbauer splittings were mostly 1.6 to 3 times too large."}, "notes": ["The gradients are for atoms at rest. Vzz is the tensor's principal value of largest size. A coupling is the size of eQVzz/h, for the isotope's tabulated quadrupole moment Q (Stone, IAEA, INDC(NDS)-0833, 2021). A site's number counts its element's sites in the structure's order.", "Spin–orbit coupling is left out, which can move the gradients at and beside Ta and Te. In our tests it moved some heavy elements' by next to nothing, and Bi's in Bi₂Se₃ by over half.", "The gradients are those of the magnetic state, whose order, uneven filling of the orbitals or slight distortion can give a site a gradient or an asymmetry that the structure's symmetry forbids. Where it makes a site's atoms differ, the largest is given. An NQR line leaves out the hyperfine field of that order, which would split it.", "The remaining notes are on the crystal's structure and ground state.", "The magnetic orders were compared without spin–orbit coupling, which is strong on Ta, and can change which is lowest.", "r²SCAN+rVV10 can give a metal moments that are too large, or that the real one lacks, and can choose the wrong order."], "caution": "Some of these results are doubtful; see the notes after them.", "values": {"sites": {"Ta1": {"Vzz_1e21_V_per_m2": 10.1, "asymmetry": 0.17, "Vzz_axis": "at 57° to its shortest bond (to Te)", "isotope": "181Ta", "quadrupole_coupling_size_MHz": 771, "highest_NQR_line_MHz": 165}, "Ta2": {"Vzz_1e21_V_per_m2": 6.17, "asymmetry": 0.44, "Vzz_axis": "at 60° to its shortest bond (to Te)", "isotope": "181Ta", "quadrupole_coupling_size_MHz": 473, "highest_NQR_line_MHz": 99.4}, "Ta3": {"Vzz_1e21_V_per_m2": -17.9, "asymmetry": 0.55, "Vzz_axis": "towards a neighbouring Te", "isotope": "181Ta", "quadrupole_coupling_size_MHz": 1374, "highest_NQR_line_MHz": 285}, "Te1": {"Vzz_1e21_V_per_m2": -6.48, "asymmetry": 0.57}, "Te2": {"Vzz_1e21_V_per_m2": 5.27, "asymmetry": 0.65}, "Te3": {"Vzz_1e21_V_per_m2": -5.84, "asymmetry": 0.6}}}, "structure": {"cell": {"a": 13.019, "b": 7.769, "c": 9.18, "beta": 134.25}, "sites": [["Ta", "2a", 0, 0, 0], ["Ta", "4h", 0, 0.3131, 0.5], ["Ta", "4i", 0.2923, 0, 0.5072], ["Te", "4i", 0.0102, 0, 0.7024], ["Te", "4i", 0.4169, 0, 0.1799], ["Te", "8j", 0.2046, 0.2619, 0.2405]], "relaxed_in": "r²SCAN+rVV10", "starting_structure": "a guess, made by putting other elements into another crystal's structure, and relaxing or resizing it with learned potentials"}, "ground_state": {"method": "r²SCAN+rVV10", "program": "dft", "energy_above_hull_meV_per_atom": 52, "magnetic_order": "ferromagnetic", "kind_of_order_is_decided_in_this_method": false}, "notes_on_the_results": {"notes": ["By Löwdin's projections, Ta1's d orbitals hold 4.06 electrons, and dxy + dx²−y² − (dxz + dyz)/2 − dz² is +0.18, with z along the axis of Vzz; Ta2's d orbitals hold 4.15 electrons, and dxy + dx²−y² − (dxz + dyz)/2 − dz² is +0.04, with z along the axis of Vzz; Ta3's d orbitals hold 4.07 electrons, and dxy + dx²−y² − (dxz + dyz)/2 − dz² is −0.26, with z along the axis of Vzz. These counts move charge from anions to cations, so they compare only between sites with like neighbours, and to about 0.03 electron. A positive imbalance makes Vzz more positive, but uneven p orbitals, which aren't counted, often outweigh it.", "At Te1, Te2 and Te3, a coarser mesh of k-points may change the gradient by up to a quarter, or by 0.04 × 10²¹ V/m² where it is small.", "The remaining notes are on the crystal's structure and ground state.", "The magnetic order is undecided, since the lowest states are too close to rank with confidence."]}, "run_times": {"this_property": ["r²SCAN+rVV10 single point with electric field gradients, 2 runs (13 atoms, spin-polarised): 1.7 min (256 k-points) and 2.4 min (576 k-points) on 16 vCPUs (AMD EPYC).", "r²SCAN+rVV10 single point (13 atoms, 256 k-points, spin-polarised): 96 s on 16 vCPUs (AMD EPYC).", "Together these used 91 vCPU-minutes."]}}